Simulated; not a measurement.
{"formula": "Cs2NaAlBi2", "space_group": "Ibam", "property": "band gap", "method": {"name": "HSE06, without phonons or spin–orbit coupling, but for the values that name the coupling", "program": "dft", "known_error": "In our tests on 56 compounds of Tl, Pb or Bi, HSE06 without spin–orbit coupling missed the measured gap by 0.5 eV on average, and was usually too wide."}, "notes": ["The change that spin–orbit coupling makes to the gap is from HSE06 made self-consistent with it.", "The gap with the coupling is the one to compare with measurement.", "In our tests on 16 gaps under 4 eV, HSE06 with the coupling was 0.2 eV narrower than measured on average, and it can be 1 eV narrower in an ionic crystal.", "Coordinates of k are in the reciprocal axes of the conventional cell.", "The remaining notes are on the crystal's structure and ground state.", "The ground state's two gaps alone don't show whether spin–orbit coupling has inverted the bands."], "structure": {"cell": {"a": 7.435, "b": 17.159, "c": 7.236}, "sites": [["Cs", "8j", 0.2298, 0.1711, 0], ["Na", "4a", 0, 0, 0.25], ["Al", "4b", 0.5, 0, 0.25], ["Bi", "8j", 0.2071, 0.4096, 0]], "relaxed_in": "r²SCAN+rVV10", "starting_structure": "a calculated one from the Open Quantum Materials Database"}, "values": {"band_gap_eV": 1.19, "gap_type": "indirect", "valence_top_at": "zone-boundary point k = (0, 1, 0)", "conduction_bottom_at": "Γ", "least_direct_gap_eV": 1.25, "least_direct_gap_at": "Γ", "band_gap_with_spin_orbit_eV": 0.59, "least_direct_gap_with_spin_orbit_eV": 0.68}, "ground_state": {"method": "r²SCAN+rVV10", "program": "dft", "energy_above_hull_meV_per_atom": 0, "band_gap_eV": 1.05, "band_gap_with_spin_orbit_eV": 0.54, "magnetic_order": "none"}, "run_times": {"this_property": ["HSE06 single point with band energies, 3 runs (12 atoms): from 23 s (9 k-points, bands at 9 k-points) to 35 s (32 k-points, bands at 7 k-points) on 16 vCPUs, summing to 86 s.", "HSE06+SOC single point with band energies (12 atoms, 3×3×3 k-mesh, bands at 1 k-point): 3.0 min on 32 vCPUs (Intel Xeon).", "Together these used 2.0 vCPU-hours."]}}